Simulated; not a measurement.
{"formula": "Cu(HSeO3)2·2H2O", "space_group": "P2_1/c", "property": "phonon spectrum", "method": {"name": "harmonic phonons by finite displacements in r²SCAN+rVV10", "program": "The DFT code for the forces and phonopy 4.13 for the interpolation, with our own scripts for the force constants and sums", "known_error": "In our tests of r²SCAN on magnetic insulators, mostly with a U, the highest optical frequency at Γ, without any longitudinal shift, was typically 1% from the measured one and at worst 35% (17 crystals), and the entropy, which lacks the spins' part, up to 22% too low (4)."}, "notes": ["The force constants are from frozen waves at 8 distinct wavevectors, on a superlattice that is at least 12 Å across.", "The LO–TO splitting is from Born charges and ε∞ found by perturbation theory with PBEsol+U, on the crystal as relaxed in PBEsol+U, with a U of 7 eV on Cu, so the longitudinal modes and the highest frequency are less sure than the rest.", "The optical frequencies at Γ are without the shift of the longitudinal modes.", "The sums over the modes are given whether or not the crystal survives to each temperature, and leave out anharmonicity, thermal expansion and the spins' part.", "An instability between the calculated wavevectors could be missed, as could a weak one to a uniform strain.", "The Debye temperature is that of a Debye spectrum with the same mean frequency, and can lie far from the usual one, which rests on the sound waves.", "The dispersion's lines are in the reciprocal axes of the conventional cell, and run from Γ up to the wave that doubles the primitive cell. A point with * is interpolated, which is least sure for the lowest branches, and can make a real mode imaginary. At ζ = 0 the longitudinal modes have their shift for that direction. Only the lowest and the highest modes are listed, and … stands for the rest.", "Wavevectors q are in the reciprocal axes of the conventional cell.", "The remaining notes are on the crystal's structure and ground state.", "Without a U, the gap in r²SCAN+rVV10 of a compound with moments on an open d shell can be several times too narrow.", "r²SCAN+rVV10 can choose the wrong magnetic order, or give one to a crystal that really has none."], "caution": "Some of these results are doubtful; see the notes after them.", "values": {"has_imaginary_modes": false, "highest_frequency_cm-1": 3587, "optical_frequencies_at_gamma_cm-1": [82, 82, 83, 86, 90, 101, 102, 110, 111, 123, 141, 141, 146, 150, 158, 161, 167, 169, 180, 185, 188, 189, 191, 193, 196, 205, 211, 224, 224, 228, 243, 246, 246, 279, 291, 291, 302, 313, 328, 342, 346, 357, 359, 399, 426, 447, 450, 485, 508, 526, 527, 529, 539, 541, 546, 606, 609, 609, 612, 618, 622, 633, 659, 670, 718, 722, 730, 745, 758, 758, 785, 808, 814, 814, 820, 957, 964, 965, 993, 1313, 1318, 1321, 1331, 1640, 1640, 1642, 1643, 2866, 2870, 2910, 2912, 3471, 3473, 3477, 3481, 3558, 3560, 3566, 3567], "highest_longitudinal_frequency_at_gamma_cm-1": 3587, "frequencies_at_zone_boundary_cm-1": {"q = (0, 0, 1/2)": [34, 34, 58, 58, 75, 75, 88, 88, 103, 103, 117, 117, 132, 132, 145, 145, 154, 154, 163, 163, 173, 173, 186, 186, 193, 193, 199, 199, 207, 207, 217, 217, 224, 224, 256, 256, 281, 281, 304, 304, 331, 331, 335, 335, 359, 359, 420, 420, 438, 438, 503, 503, 523, 523, 532, 532, 552, 552, 604, 604, 615, 615, 619, 619, 648, 648, 700, 700, 731, 731, 753, 753, 793, 793, 811, 811, 818, 818, 966, 966, 980, 980, 1317, 1317, 1324, 1324, 1640, 1640, 1644, 1644, 2884, 2884, 2919, 2919, 3475, 3475, 3480, 3480, 3559, 3559, 3570, 3570], "q = (1/2, 0, 0)": [42, 43, 59, 72, 78, 87, 92, 94, 99, 107, 110, 118, 124, 127, 134, 143, 154, 157, 164, 165, 166, 169, 183, 184, 185, 191, 195, 198, 203, 206, 218, 223, 227, 247, 248, 267, 279, 281, 291, 298, 326, 331, 335, 348, 349, 362, 420, 427, 448, 450, 493, 498, 520, 533, 537, 543, 543, 554, 595, 609, 613, 627, 628, 635, 644, 648, 715, 720, 724, 726, 742, 744, 768, 794, 807, 811, 827, 831, 954, 961, 972, 989, 1316, 1318, 1330, 1331, 1638, 1638, 1643, 1644, 2866, 2906, 2907, 2908, 3474, 3475, 3480, 3483, 3561, 3562, 3562, 3569], "q = (0, 1/2, 1/2)": [47, 47, 72, 72, 82, 82, 99, 99, 101, 101, 123, 123, 131, 131, 148, 148, 150, 150, 164, 164, 165, 165, 173, 173, 199, 199, 200, 200, 205, 205, 216, 216, 229, 229, 245, 245, 285, 285, 314, 314, 324, 324, 342, 342, 351, 351, 411, 411, 451, 451, 493, 493, 527, 527, 532, 532, 561, 561, 606, 606, 615, 615, 621, 621, 646, 646, 695, 695, 733, 733, 748, 748, 778, 778, 815, 815, 821, 821, 965, 965, 983, 983, 1319, 1319, 1323, 1323, 1640, 1640, 1646, 1646, 2884, 2884, 2898, 2898, 3475, 3475, 3475, 3475, 3560, 3560, 3574, 3574], "q = (1/2, 1/2, 1/2)": [50, 50, 64, 64, 80, 80, 93, 93, 104, 104, 123, 123, 124, 124, 150, 150, 157, 157, 164, 164, 165, 165, 186, 186, 186, 186, 192, 192, 204, 204, 216, 216, 234, 234, 242, 242, 291, 291, 314, 314, 324, 324, 338, 338, 355, 355, 415, 415, 452, 452, 493, 493, 525, 525, 530, 530, 555, 555, 602, 602, 617, 617, 629, 629, 645, 645, 701, 701, 736, 736, 744, 744, 775, 775, 817, 817, 818, 818, 961, 961, 983, 983, 1319, 1319, 1325, 1325, 1640, 1640, 1646, 1646, 2889, 2889, 2897, 2897, 3476, 3476, 3477, 3477, 3565, 3565, 3565, 3565], "q = (1/2, 1/2, 0)": [52, 52, 65, 65, 80, 80, 94, 94, 107, 107, 112, 112, 132, 132, 151, 151, 154, 154, 156, 156, 168, 168, 175, 175, 184, 184, 193, 193, 215, 215, 218, 218, 231, 231, 269, 269, 278, 278, 298, 298, 328, 328, 342, 342, 350, 350, 425, 425, 444, 444, 504, 504, 521, 521, 534, 534, 549, 549, 600, 600, 613, 613, 626, 626, 658, 658, 690, 690, 731, 731, 750, 750, 778, 778, 814, 814, 822, 822, 955, 955, 986, 986, 1316, 1316, 1328, 1328, 1640, 1640, 1645, 1645, 2877, 2877, 2907, 2907, 3476, 3476, 3478, 3478, 3564, 3564, 3567, 3567], "q = (0, 1/2, 0)": [56, 56, 69, 69, 76, 76, 85, 85, 117, 117, 124, 124, 126, 126, 143, 143, 156, 156, 162, 162, 165, 165, 169, 169, 187, 187, 197, 197, 212, 212, 224, 224, 240, 240, 250, 250, 281, 281, 300, 300, 333, 333, 344, 344, 349, 349, 415, 415, 440, 440, 510, 510, 528, 528, 534, 534, 550, 550, 607, 607, 615, 615, 621, 621, 639, 639, 699, 699, 728, 728, 751, 751, 777, 777, 814, 814, 822, 822, 962, 962, 985, 985, 1316, 1316, 1326, 1326, 1640, 1640, 1646, 1646, 2867, 2867, 2910, 2910, 3472, 3472, 3478, 3478, 3560, 3560, 3575, 3575], "q = (1/2, 0, 1/2)": [57, 57, 67, 67, 78, 78, 86, 86, 109, 109, 120, 120, 128, 128, 138, 138, 157, 157, 161, 161, 168, 168, 178, 178, 192, 192, 196, 196, 207, 207, 219, 219, 225, 225, 252, 252, 276, 276, 316, 316, 324, 324, 341, 341, 358, 358, 421, 421, 438, 438, 503, 503, 524, 524, 536, 536, 551, 551, 602, 602, 621, 621, 631, 631, 652, 652, 703, 703, 735, 735, 751, 751, 777, 777, 809, 809, 828, 828, 964, 964, 976, 976, 1322, 1322, 1324, 1324, 1638, 1638, 1644, 1644, 2883, 2883, 2911, 2911, 3475, 3475, 3480, 3480, 3561, 3561, 3565, 3565]}, "dispersion_cm-1": {"(ζ, 0, 0)": {"ζ = 0": [0, 0, 0, 82, 82, 83, 87, 90, 102, 102, 110, 111, 123, 141, 141, 146, 150, "…", 3486, 3558, 3560, 3567, 3574], "ζ = 1/4*": [29, 31, 47, 72, 80, 84, 89, 92, 97, 104, 109, 122, 126, 133, 135, "…", 3485, 3559, 3561, 3565, 3572], "ζ = 1/2": [42, 43, 59, 72, 78, 87, 92, 94, 99, 107, 110, 118, 124, 127, 134, "…", 3483, 3561, 3562, 3563, 3569]}, "(0, ζ, 0)": {"ζ = 0": [0, 0, 0, 82, 83, 83, 86, 90, 101, 102, 111, 112, 124, 141, 141, 146, 151, "…", 3482, 3558, 3560, 3566, 3587], "ζ = 1/4*": [30, 36, 46, 75, 79, 84, 87, 100, 100, 110, 111, 120, 120, 131, 141, "…", 3480, 3559, 3560, 3569, 3583], "ζ = 1/2": [56, 56, 69, 69, 76, 76, 85, 85, 117, 117, 124, 124, 126, 126, 143, 143, 156, 156, 162, 162, 165, 165, 169, 169, 187, 187, 197, 197, 212, 212, "…", 2910, 2910, 3472, 3472, 3478, 3478, 3560, 3560, 3575, 3575]}, "(0, 0, ζ)": {"ζ = 0": [0, 0, 0, 82, 82, 83, 87, 90, 101, 102, 110, 111, 123, 141, 141, 146, 150, "…", 3482, 3558, 3560, 3567, 3576], "ζ = 1/4*": [21, 21, 42, 69, 70, 84, 89, 92, 98, 108, 111, 119, 122, 139, 142, "…", 3481, 3559, 3559, 3568, 3574], "ζ = 1/2": [34, 34, 58, 58, 75, 75, 88, 88, 103, 103, 117, 117, 132, 132, 145, 145, 154, 154, 163, 163, 173, 173, 186, 186, 193, 193, 199, 199, 207, 207, "…", 2919, 2919, 3475, 3475, 3480, 3480, 3559, 3559, 3570, 3570]}}, "density_of_states": {"bin_width_cm-1": 200, "percent_of_modes": [27, 18, 12, 15, 8, 0, 4, 0, 4, 0, 0, 0, 0, 0, 4, 0, 0, 8]}, "mean_frequency_cm-1": 827, "mean_frequency_by_element_cm-1": {"Cu": 201, "H": 1662, "Se": 250, "O": 422}, "debye_temperature_of_the_mean_frequency_K": 1586, "widest_gap_cm-1": 1219, "branch_groups": [{"branches": 46, "range_cm-1": [0, 377], "kinetic_energy_percent": {"O": 64, "Se": 21, "Cu": 12}}, {"branches": 4, "range_cm-1": [399, 459], "kinetic_energy_percent": {"O": 80}}, {"branches": 2, "range_cm-1": [485, 511], "kinetic_energy_percent": {"O": 78, "Se": 11}}, {"branches": 6, "range_cm-1": [519, 561], "kinetic_energy_percent": {"H": 61, "O": 31}}, {"branches": 8, "range_cm-1": [595, 660], "kinetic_energy_percent": {"H": 52, "O": 40}}, {"branches": 8, "range_cm-1": [670, 795], "kinetic_energy_percent": {"O": 48, "H": 43}}, {"branches": 4, "range_cm-1": [806, 835], "kinetic_energy_percent": {"O": 87, "Se": 11}}, {"branches": 4, "range_cm-1": [953, 993], "kinetic_energy_percent": {"H": 95}}, {"branches": 4, "range_cm-1": [1313, 1331], "kinetic_energy_percent": {"H": 94}}, {"branches": 4, "range_cm-1": [1638, 1646], "kinetic_energy_percent": {"H": 93}}, {"branches": 4, "range_cm-1": [2865, 2974], "kinetic_energy_percent": {"H": 93}}, {"branches": 4, "range_cm-1": [3471, 3493], "kinetic_energy_percent": {"H": 95}}, {"branches": 4, "range_cm-1": [3558, 3587], "kinetic_energy_percent": {"H": 93}}], "zero_point_energy_meV_per_atom": 153.7, "vibrational_free_energy_meV_per_atom": {"50 K": 153, "100 K": 152, "200 K": 144, "298 K": 130, "600 K": 60, "1000 K": -78}, "vibrational_entropy_J_per_K_mol_atoms": {"50 K": 1.4, "100 K": 4.6, "200 K": 10.8, "298 K": 16.0, "600 K": 27.8, "1000 K": 38.1}, "isochoric_heat_capacity_J_per_K_mol_atoms": {"50 K": 2.8, "100 K": 6.6, "200 K": 11.5, "298 K": 14.5, "600 K": 19.0, "1000 K": 21.2}, "isochoric_specific_heat_at_298_K_J_per_g_K": 0.696, "mean_on_site_force_constant_N_per_m": {"Cu": 217, "H": 247, "Se": 538, "O": 353}, "rms_displacement_along_one_axis_at_298_K_Å": {"Cu": 0.111, "H": 0.179, "Se": 0.099, "O": 0.128}, "rms_displacement_along_one_axis_at_0_K_Å": {"Cu": 0.046, "H": 0.139, "Se": 0.041, "O": 0.068}, "rms_displacement_by_axis_at_298_K_Å": {"Cu": {"a": 0.114, "b": 0.124, "c": 0.092}, "H": {"a": 0.184, "b": 0.182, "c": 0.169}, "Se": {"a": 0.101, "b": 0.105, "c": 0.091}, "O": {"a": 0.132, "b": 0.138, "c": 0.115}}}, "structure": {"cell": {"a": 6.176, "b": 6.095, "c": 9.068, "beta": 91.03}, "sites": [["Cu", "2a", 0, 0, 0], ["H", "4e", 0.2288, 0.0397, 0.4651], ["H", "4e", 0.3533, 0.199, 0.5719], ["H", "4e", 0.4109, 0.2309, 0.8375], ["Se", "4e", 0.2389, 0.7263, 0.2413], ["O", "4e", 0.1045, 0.5399, 0.6996], ["O", "4e", 0.208, 0.7215, 0.4264], ["O", "4e", 0.2753, 0.1917, 0.477], ["O", "4e", 0.5085, 0.668, 0.7488]], "relaxed_in": "r²SCAN+rVV10", "starting_structure": "a calculated one from the Materials Project"}, "ground_state": {"method": "r²SCAN+rVV10", "program": "dft", "energy_above_hull_meV_per_atom": 0, "magnetic_order": "antiferromagnetic"}, "notes_on_the_results": {"notes": ["The zone's boundary is listed only where a wave doubles the cell. The softest mode there has 51% of its kinetic energy on Se, 35% on O and 13% on Cu.", "The displacements are rough, since they rest on long waves that slide layers, chains or molecules past one another.", "The forces are those of its calculated antiferromagnetic order at 0 K."]}, "run_times": {"this_property": ["r²SCAN+rVV10 single point, 241 runs (spin-polarised): from 24 s (34 atoms, 64 k-points) to 5.2 min (68 atoms, 32 k-points) on 16 vCPUs, summing to 5.8 h.", "PBEsol+U single point, 2 runs (34 atoms, 24 k-points, spin-polarised): 9 to 15 s each on 16 vCPUs (Intel Xeon).", "PBEsol+U search for the lowest filling of the orbitals (34 atoms, 8 k-points, spin-polarised, light settings): 36 s on 4 vCPUs (Intel Xeon).", "PBEsol+U relaxation, 2 runs (34 atoms, spin-polarised): 37 s (24 k-points, 12 steps) and 48 s (120 k-points, 2 steps) on 16 vCPUs (Intel Xeon).", "PBEsol+U single point with band energies, 2 runs (34 atoms, 120 k-points, spin-polarised): 54 s (bands at 67 k-points) and 65 s (bands at 126 k-points) on 16 vCPUs (Intel Xeon).", "PBEsol+U DFPT permittivity and Born charges with their ground state (34 atoms, 48 k-points, further k-points of its own for the field's response, spin-polarised): 1.7 min on 16 vCPUs (Intel Xeon).", "phonopy, phonon spectrum and thermal properties from given force constants (34 atoms): 29 s on 4 vCPUs (Intel Xeon).", "phonopy, phonon density of states from given force constants (34 atoms): 8 s on 4 vCPUs (Intel Xeon).", "phonopy, phonon dispersion from given force constants (34 atoms): 3 s on 4 vCPUs (Intel Xeon).", "Together these used 94 vCPU-hours."]}}